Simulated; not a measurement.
{"formula": "Tl2SrFe3F12", "space_group": "C2/m", "property": "magnetic ordering temperature, exchange couplings and magnons", "method": {"name": "r²SCAN+U (U = 2.5 eV on Fe) fit to collinear orders' energies, with a classical Monte Carlo", "program": "The DFT code and UppASD 6.0.2", "known_error": "On oxides and fluorides with a U it was mostly too low, and came within a quarter of the measured ordering temperature for 7 of 9 in our first test but only 1 of 11 in a second, where it gave 0.1 to 2 times the measured one, and it was far too high for a ferromagnetic iodide."}, "notes": ["These values belong to the calculated collinear order, which may well not be the real one, and another order would have others.", "The couplings are from the energies of collinear orders, with the relaxed crystal held. 15 runs were made, in cells of up to 36 atoms. The k-meshes have 32 to 64 points.", "The model leaves out anisotropy, which can hold a collinear order against a small gain.", "The Curie–Weiss temperature is much rougher than an ordering temperature, and can have the wrong sign where couplings compete.", "A coupling's neighbours are the number of such pairs that an atom of its first site has, on average.", "With a U the couplings and magnons may still be too strong. Classical spins order too low, which can hide that in the temperature.", "An element's sites are numbered as they come in the structure.", "The values leave out spin–orbit coupling.", "The remaining notes are on the crystal's structure and ground state.", "In our tests on five chlorides and bromides, the gap in r²SCAN with a U was up to 1.5 eV too narrow. We have tested no fluoride, whose gap may be several eV too narrow.", "r²SCAN+U can choose the wrong magnetic order, or give one to a crystal that really has none.", "With a U, an order of the d orbitals can distort a crystal far more than it really does."], "caution": "Some of these results are doubtful; see the notes after them.", "structure": {"cell": {"a": 11.91, "b": 7.586, "c": 7.117, "beta": 119.61}, "sites": [["Tl", "4i", 0.3758, 0, 0.6018], ["Sr", "2a", 0, 0, 0], ["Fe", "2c", 0, 0, 0.5], ["Fe", "4e", 0.25, 0.25, 0], ["F", "4i", 0.1315, 0, 0.4107], ["F", "4i", 0.2712, 0, 0.0886], ["F", "8j", 0.0894, 0.1879, 0.7486], ["F", "8j", 0.1502, 0.2722, 0.1424]], "relaxed_in": "r²SCAN+U (U = 2.5 eV on Fe)", "starting_structure": "a calculated one from the Alexandria database"}, "values": {"curie_temperature_K": null, "mean_field_temperature_K": null, "curie_weiss_temperature_K": -182, "model_keeps_the_order": false, "magnon_bandwidth_meV": null, "mean_spins_with_what_they_induce_μB": {"Fe2": 5.0, "Fe1": 4.0}, "chief_couplings": [{"pair": "Fe2–Fe2", "distance_Å": 3.79, "neighbours": 2, "spins": "opposed", "J_meV": -18.8}, {"pair": "Fe2–Fe2", "distance_Å": 6.65, "neighbours": 2, "spins": "opposed", "J_meV": -0.22}, {"pair": "Fe2–Fe1", "distance_Å": 3.83, "neighbours": 2, "spins": "half opposed", "J_meV": -7.7}, {"pair": "Fe2–Fe1", "distance_Å": 6.59, "neighbours": 2, "spins": "half opposed", "J_meV": 0.12}]}, "ground_state": {"method": "r²SCAN+U", "program": "dft", "energy_above_hull_meV_per_atom": 17, "magnetic_order": "ferrimagnetic", "kind_of_order_is_decided_in_this_method": false}, "notes_on_the_results": {"notes": ["They are fitted to E = −Σ J e·e over pairs of unit vectors, so a positive J favours parallel spins. There are 7 couplings, out to 7.1 Å, which take in those of longer bonds. Of the couplings, 3 are too small to tell from none, and taken as none. The fit has no separate term for 2 bonds within that reach, the shortest at 7.06 Å, so their couplings are either missing or taken in by others. The fit misses the energies by 0.10 meV per spin, where those energies span 36 meV per spin.", "All of one atom's couplings add up to: Fe2 +38.0, Fe1 0.00 meV. In such a sum each counts as positive where it favours this order. In the model, parallel spins lie 35 meV per spin above this order, with the structure held.", "Cooled in UppASD, the model ends in a spiral or canted state, 1.1 meV per spin below this order. That gain is 7.7% of the cooled state's energy. In that state the Fe2–Fe1 pairs at 3.83 Å that are parallel in this order have a mean cosine of −0.20, and the Fe2–Fe1 pairs at 3.83 Å that are opposed in this order have a mean cosine of −0.20.", "In a classical Monte Carlo (UppASD) the cooled state orders at 14 K, against 147 K in mean field. Since that state isn't the collinear order that was calculated, neither of its temperatures is given as a value. In one direction its order has next to no stiffness, since its layers or chains are hardly coupled or since couplings cancel, and a lone layer or chain of such spins never quite orders. So the Monte Carlo's figure is only an estimate: the temperature at which the order spreads across the finite sample that was simulated, or across one of its layers. Whether and where the real crystal orders would depend on its anisotropy and on quantum fluctuations, which are left out. In a ferrimagnet the Curie–Weiss temperature describes only the susceptibility far above the transition, and says little about the transition itself.", "With the same couplings, quantum spins that all had one S would have mean-field and Curie–Weiss temperatures (S + 1)/S times as large as these classical ones. But the model's moments differ in size, and if the real spins do too, no such factor holds.", "The remaining notes are on the crystal's structure and ground state.", "The crystal's relaxation began in space group R-3m with 18 atoms in the primitive cell, and didn't keep that symmetry.", "The magnetic order is undecided, since the lowest states are too close to rank with confidence."]}, "run_times": {"this_property": ["r²SCAN+U single point, 15 runs (spin-polarised): from 22 s (18 atoms, 4×4×4 k-mesh) to 93 s (36 atoms, 36 k-points) on 16 vCPUs, summing to 14 min.", "UppASD, classical Heisenberg Monte Carlo temperature scan with the model's ground state (3 spins and 12 couplings per cell, supercells of some thousands of spins): 42 s on 16 vCPUs (AMD EPYC).", "Together these used 3.9 vCPU-hours."]}}